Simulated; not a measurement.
{"formula": "Y6FeGe2", "space_group": "P-62m", "property": "magnetic moments under pressure", "method": {"name": "r²SCAN, from cells of slightly less and more volume with the shape and atoms relaxed, at 0 K", "program": "dft", "known_error": "In our tests of r²SCAN on three strongly magnetic metals, the net moment's fall with pressure was within 12% of the measured one in two of them, but three times too small in YFe₂, and in 29 crystals whose d ln m/d ln V was 1 or more, another meta-GGA found no magnetic order in half, and typically differed by a factor of two in the rest."}, "notes": ["The remaining notes are on the crystal's structure and ground state.", "r²SCAN puts the magnetic metals Cr, Fe and Co too low in energy beside many of their compounds, so one that has been made can seem unstable, most of all where that element is among its competing phases.", "r²SCAN can give a metal moments that are too large, or that the real one lacks, and can choose the wrong order."], "structure": {"cell": {"a": 7.867, "c": 4.309}, "sites": [["Y", "3f", 0.4124, 0, 0], ["Y", "3g", 0.7515, 0, 0.5], ["Fe", "1a", 0, 0, 0], ["Ge", "2d", "1/3", "2/3", 0.5]], "relaxed_in": "r²SCAN", "starting_structure": "a calculated one from the Alexandria database"}, "values": {"log_moment_slope_with_log_volume": 0.69, "hydrostatic_bulk_modulus_GPa": 62.4}, "ground_state": {"method": "r²SCAN", "program": "dft", "energy_above_hull_meV_per_atom": 65, "magnetic_order": "ferrimagnetic"}, "notes_on_the_results": {"notes": ["With 2% less and more volume (steps of 0.02 in ln V), and the shape and atoms relaxed, in the same magnetic order, the pressure changes by +1.29 and −1.20 GPa, which is a bulk modulus of 62.4 GPa. Each 1% of volume changes a by 0.30% and c by 0.39%.", "The integral of the spin density's size, which is 0.77 μB per atom, changes by −1.43% when squeezed and by +1.34% when stretched, so d ln m/d ln V is 0.69. The net moment changes by +0.019 and −0.019 μB per formula unit."]}, "run_times": {"this_property": ["r²SCAN relaxation in a fixed cell, 7 runs (9 atoms, 588 k-points, spin-polarised): from 16 s (1 step) to 55 s (3 steps) on 16 vCPUs, summing to 3.5 min."]}}